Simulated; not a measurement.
{"formula": "CdZnSe2", "space_group": "R3m", "property": "surface energy and band edges", "of": {"face": "(0 1 -1 5)", "terminations": ["Cd, with Se at 0.22 Å beneath it as cut", "Se, with Zn at 0.42 Å beneath it as cut"]}, "method": {"name": "r²SCAN+rVV10 on a slab", "program": "dft"}, "notes": ["The cut breaks 5.3 Zn–Se (2.43 to 2.50 Å) and 2.7 Cd–Se (2.60 Å) bonds per nm², for the two new faces together.", "The slab's two sides differ, so its energy and stress are their means, and any pair of numbers is in the order of the terminations.", "The slab is bare and stoichiometric. A learned potential (PET-OMat) chose its cut.", "The remaining notes are on the crystal's structure and ground state.", "The gap in r²SCAN+rVV10 is typically 20 to 30% too narrow, by our tests."], "caution": "Some of these results are doubtful; see the notes after them.", "structure": {"cell": {"a": 4.135, "c": 20.51}, "sites": [["Cd", "3a", 0, 0, 0], ["Zn", "3a", 0, 0, 0.4974], ["Se", "3a", 0, 0, 0.1282], ["Se", "3a", 0, 0, 0.6161]], "relaxed_in": "r²SCAN+rVV10", "starting_structure": "a calculated one from the Materials Project", "slab": {"atoms": 32, "thickness_A": 21.6, "surface_cell": {"a": 4.14, "b": 9.31, "gamma": 77.2}}}, "values": {"mean_surface_energy_J_per_m2": null, "ionisation_energy_eV": null, "electron_affinity_eV": null}, "ground_state": {"method": "r²SCAN+rVV10", "program": "dft", "energy_above_hull_meV_per_atom": 27, "magnetic_order": "none"}, "notes_on_the_results": {"notes": ["As cut, the slab seems to have an electric field inside, from a polar cut or from charge that passes between its sides, and it wasn't relaxed. Another termination of this face needn't have one. Such a field tilts a slab's levels, and makes its energy depend on its thickness. So its figures are unreliable, and none is given as a value.", "The remaining notes are on the crystal's structure and ground state.", "Another structure of this formula, one built by analogy in space group I-42d, lies 23 meV per atom below the crystal."], "on_the_method": {"known_error": "None applies, since it gives no value."}}, "run_times": {"this_property": ["The learned potential PET-OMat, first guess at the structure, which DFT may not use (4 atoms): 12 s on 4 vCPUs (AMD EPYC).", "The learned potential PET-OMat, screening and relaxations of candidate slabs, 5 runs (at most 128 atoms): from 40 s to 3.3 min (both of those: 1 face) on 16 vCPUs (AMD EPYC), summing to 8.5 min.", "r²SCAN+rVV10 relaxation in a fixed cell, 2 runs (9 k-points, cell with vacuum, 4 steps): 26 s (28 atoms) and 39 s (40 atoms) on 16 vCPUs (AMD EPYC).", "r²SCAN+rVV10 single point, 10 runs (cell with vacuum): from 15 s (28 atoms, 9 k-points) to 2.0 min (40 atoms, 56 k-points) on 16 vCPUs (AMD EPYC), summing to 9.0 min.", "r²SCAN+rVV10 single point, 8 runs: from 9 s (4 atoms, 108 k-points) to 1.9 min (4 atoms, 2,072 k-points) on 4 vCPUs (AMD EPYC), summing to 5.4 min.", "r²SCAN+rVV10 single point with band energies (40 atoms, 9 k-points, bands at 20 k-points, cell with vacuum): 63 s on 16 vCPUs (AMD EPYC).", "r²SCAN+rVV10 single point with band energies, 2 runs (4 atoms, bands at 1 k-point): 6 s (64 k-points) and 9 s (196 k-points) on 4 vCPUs (AMD EPYC).", "HSE06 single point (4 atoms, 196 k-points): 8 s on 16 vCPUs (AMD EPYC).", "HSE06 single point (28 atoms, 4 k-points, cell with vacuum): 48 s on 16 vCPUs (AMD EPYC).", "Together these used 5.9 vCPU-hours.", "These runs were for 6 cuts of its faces together."]}}